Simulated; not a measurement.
{"formula": "Y2RhPt5", "space_group": "Pbam", "property": "Bader charges", "method": {"name": "r²SCAN, with Bader's analysis of the density", "program": "our DFT code", "known_error": "In our tests on over 100 crystals, our DFT code's and VASP's mean charges of an element differed by 0.01 e in the median, and by about 0.3 e at most, in perchlorates, where our DFT code's match a calculation with all the electrons."}, "notes": ["A Bader charge is not an oxidation state: in a salt it's usually smaller, and in an alloy it also counts how the atoms share the space.", "Our own script averages the atoms' charges, and gives any maximum of the density on a bond between two like atoms of a non-metal or metalloid to those atoms.", "Electrons between the atoms, as in an electride, count as an atom's unless the density has a maximum there.", "The values leave out spin–orbit coupling."], "values": {"mean_charges_e": {"Y": 1.78, "Rh": -0.31, "Pt": -0.65}, "mean_basin_volumes_Å3": {"Y": 12.2, "Rh": 16.7, "Pt": 19.0}}, "structure": {"cell": {"a": 5.78, "b": 11.572, "c": 4.069}, "sites": [["Y", "4g", 0.2449, 0.1237, 0], ["Rh", "2b", 0, 0, 0.5], ["Pt", "2d", 0, 0.5, 0.5], ["Pt", "4g", 0.2484, 0.376, 0], ["Pt", "4h", 0.0034, 0.7506, 0.5]], "relaxed_in": "r²SCAN", "starting_structure": "a calculated one from the Alexandria database"}, "ground_state": {"method": "r²SCAN", "program": "our DFT code", "energy_above_hull_meV_per_atom": 18, "magnetic_order": "none"}, "run_times": {"this_property": ["Our DFT code, r²SCAN single point with Bader charges (16 atoms, 324 k-points): 14 s on 16 vCPUs (AMD EPYC)."]}}